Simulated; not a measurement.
{"formula": "Na8Fe2O7", "space_group": "P2_1/c", "property": "a calculation that gave no result", "of": {"calculation": "magnetocrystalline anisotropy", "settings": {"functional": "r2SCAN", "self-consistent": false}}, "method": {"name": "magnetocrystalline anisotropy, for the crystal as relaxed in r²SCAN+U (U = 2.5 eV on Fe)", "program": "dft"}, "notes": ["The remaining notes are on the crystal's structure and ground state.", "In our tests on oxides, the gap in r²SCAN with a U missed measured ones by 0.5 eV on average, and was about as often too wide as too narrow.", "r²SCAN+U can choose the wrong magnetic order, or give one to a crystal that really has none."], "structure": {"cell": {"a": 8.669, "b": 10.935, "c": 10.035, "beta": 107.72}, "sites": [["Na", "4e", -0.0007, 0.2322, 0.1274], ["Na", "4e", 0.067, 0.0261, 0.644], ["Na", "4e", 0.1608, 0.5045, 0.4847], ["Na", "4e", 0.2131, 0.2496, 0.9295], ["Na", "4e", 0.2426, 0.5521, 0.7905], ["Na", "4e", 0.3824, 0.025, 0.579], ["Na", "4e", 0.3955, 0.7404, 0.468], ["Na", "4e", 0.4126, 0.0367, 0.8563], ["Fe", "4e", 0.1926, 0.7177, 0.1538], ["Fe", "4e", 0.4067, 0.204, 0.2261], ["O", "4e", 0.0413, 0.6502, 0.6063], ["O", "4e", 0.1726, 0.6153, 0.9965], ["O", "4e", 0.1793, 0.619, 0.3028], ["O", "4e", 0.2467, 0.1746, 0.6824], ["O", "4e", 0.3939, 0.1105, 0.0658], ["O", "4e", 0.3973, 0.6985, 0.7173], ["O", "4e", 0.3971, 0.1119, 0.3811]], "relaxed_in": "r²SCAN+U (U = 2.5 eV on Fe)", "starting_structure": "a measured one from the Crystallography Open Database"}, "ground_state": {"method": "r²SCAN+U", "program": "dft", "energy_above_hull_meV_per_atom": 0, "magnetic_order": "antiferromagnetic"}, "notes_on_the_results": {"notes": ["The anisotropy is not settled, since the spins' response to spin–orbit coupling comes out unstable. An unstable response may be the method's fault, or the calculated collinear order may be no minimum."]}, "run_times": {"this_calculation": ["r²SCAN single point with force-theorem magnetic anisotropy, stopped by an error, 2 runs (136 atoms, 9 k-points, spin-polarised): 11 to 14 min each on 16 vCPUs (AMD EPYC).", "r²SCAN single point with force-theorem magnetic anisotropy, stopped by an error (136 atoms, 9 k-points, spin-polarised): 23 min on 32 vCPUs (Intel Xeon).", "Together these used 19 vCPU-hours."]}}